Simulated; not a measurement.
{"formula": "Cs2BaNpO5", "space_group": "Immm", "property": "band gap", "method": {"name": "HSE06, without phonons or spin–orbit coupling", "program": "dft", "known_error": "We have no test on such magnets, and in our tests on four magnetic dioxides of actinides HSE06 missed the measured gap by 0.3 eV on average."}, "notes": ["Whether the gap is direct is judged in the zone of the magnetic cell, which is twice as large as the crystal's primitive cell and folds its bands.", "Spin–orbit coupling, which is left out, splits a partly filled f shell, and may change this gap markedly.", "The remaining notes are on the crystal's structure and ground state.", "A partly filled 5f shell has several states in r²SCAN, and a calculation can end in one that is up to 0.1 eV per atom above the lowest, with another gap and another ranking of the magnetic orders.", "The ground state's moments on neptunium are the spins alone, without the orbital moments that spin–orbit coupling brings. The real moments on neptunium, and their order, may be quite different, or they may vanish.", "r²SCAN puts the filled 5f levels of neptunium too high and the empty ones too low, so the real gap may be much wider than r²SCAN's, as it was by 1.5 to 2 eV in our tests of three dioxides.", "r²SCAN can choose the wrong magnetic order, or give one to a crystal that really has none."], "structure": {"cell": {"a": 4.286, "b": 6.131, "c": 14.199}, "sites": [["Cs", "4i", 0, 0, 0.2803], ["Ba", "2b", 0, 0.5, 0.5], ["Np", "2d", 0.5, 0, 0.5], ["O", "2c", 0.5, 0.5, 0], ["O", "8l", 0, 0.2608, 0.0983]], "relaxed_in": "r²SCAN", "starting_structure": "a calculated one from the Alexandria database"}, "values": {"band_gap_eV": 3.95, "gap_type": "direct", "least_direct_gap_eV": 3.95, "band_gap_with_spin_orbit_eV": null}, "ground_state": {"method": "r²SCAN", "program": "dft", "energy_above_hull_meV_per_atom": 29, "band_gap_eV": 2.01, "band_gap_with_spin_orbit_eV": 1.63, "magnetic_order": "antiferromagnetic"}, "notes_on_the_results": {"notes": ["HSE06 with spin–orbit coupling isn't set up here for magnets. The change that the coupling makes in r²SCAN would leave a gap of 3.57 eV, but what it does to this partly filled shell there needn't hold in HSE06."]}, "run_times": {"this_property": ["HSE06 single point with band energies, 2 runs (18 atoms, 3×3×3 k-mesh, bands at 5 k-points, spin-polarised): 8.4 to 12 min each on 16 vCPUs (Intel Xeon).", "PBEsol+U single point, 2 runs (18 atoms, 8 k-points, spin-polarised): 14 to 16 s each on 4 vCPUs (Intel Xeon).", "PBEsol+U search for the lowest filling of the orbitals (18 atoms, 8 k-points, spin-polarised, light settings): 25 s on 4 vCPUs (Intel Xeon).", "Together these used 5.5 vCPU-hours."]}}